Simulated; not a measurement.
{"formula": "Y2Co2Sn", "space_group": "Cmmm", "property": "altermagnetism and spin splitting", "method": {"name": "r²SCAN", "program": "dft", "known_error": "Its classing of a given order agreed with a second analysis for all 137 antiferromagnets in our tests, so it is as sure as the calculated order and structure."}, "notes": ["The values leave out spin–orbit coupling.", "The remaining notes are on the crystal's structure and ground state.", "r²SCAN puts the magnetic metals Cr, Fe and Co too low in energy beside many of their compounds, so one that has been made can seem unstable, most of all where that element is among its competing phases.", "r²SCAN can give a metal moments that are too large, or that the real one lacks, and can choose the wrong order."], "values": {"is_altermagnet": false, "largest_spin_moment_within_a_sphere_μB": 1.62}, "structure": {"cell": {"a": 3.807, "b": 13.777, "c": 3.987}, "sites": [["Y", "4i", 0, 0.135, 0], ["Co", "4j", 0, 0.2928, 0.5], ["Sn", "2c", 0.5, 0, 0.5]], "relaxed_in": "r²SCAN", "starting_structure": "a calculated one from the Alexandria database"}, "ground_state": {"method": "r²SCAN", "program": "dft", "energy_above_hull_meV_per_atom": 87, "magnetic_order": "antiferromagnetic"}, "notes_on_the_results": {"notes": ["In the calculated order, spins are parallel out to 3.81 Å, and opposed in all of the Co–Co pairs at 3.99 Å and in all at 4.57 Å. The real crystal's pattern can be another.", "It isn't an altermagnet, since a translation takes one spin's atoms to the other's, which makes the two spins' bands the same at every k-point. None of the orders that were searched is one."]}}